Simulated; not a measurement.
{"formula": "La2MoO6", "space_group": "I4_1/acd", "property": "a calculation that gave no result", "of": {"calculation": "a core-hole calculation", "settings": {"element": "O"}}, "method": {"name": "a core-hole calculation in r²SCAN, for the crystal as relaxed in r²SCAN", "program": "VASP 6.6.1"}, "notes": ["The remaining notes are on the crystal's structure and ground state.", "In a wide-gap oxide of Ti, V, Nb, Ta, Mo or W, the gap in r²SCAN is typically 0 to 15% below the measured edge of absorption, by our tests."], "structure": {"origin_choice": 2, "cell": {"a": 5.8, "c": 32.116}, "sites": [["La", "16d", 0, 0.25, 0.0385], ["Mo", "8a", 0, 0.25, 0.375], ["O", "16e", 0.2439, 0, 0.25], ["O", "32g", 0.1667, 0.0816, 0.8398]], "relaxed_in": "r²SCAN", "starting_structure": "a calculated one from the Materials Project"}, "ground_state": {"method": "r²SCAN", "program": "our DFT code", "energy_above_hull_meV_per_atom": 0, "magnetic_order": "none"}, "notes_on_the_results": {"notes": ["It was stopped before it finished."]}, "run_times": {"this_calculation": ["VASP, r²SCAN ground state with its core levels (36 atoms, 100 k-points): 14 min on 16 vCPUs (AMD EPYC).", "VASP, r²SCAN ΔSCF core-level binding energy from a ground state and a core-hole run (288 atoms, 9 k-points): 4.4 h on 16 vCPUs (AMD EPYC).", "VASP, r²SCAN ΔSCF core-level binding energy from a ground state and a core-hole run, unfinished (288 atoms, 9 k-points): 16 h on 16 vCPUs (AMD EPYC).", "Together these used 331 vCPU-hours."]}}